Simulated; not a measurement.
{"formula": "Cu3As", "space_group": "Pmmn", "property": "optical response and colour of a metal", "method": {"name": "r²SCAN", "program": "dft", "known_error": "In our tests on 21 metals, its reflectance near 633 nm missed the measured one by 4 percentage points in the median, but by 19 to 28 in copper, TiN and AuAl₂, and in an earlier test by 38 in VN."}, "notes": ["The spectrum is that of independent particles, without local fields or spin–orbit coupling. The free electrons' damping isn't calculated, but taken as 0.1 eV. The transitions between bands are smeared by 0.1 eV, and their lifetimes, which would smooth peaks and dips, are left out.", "A reflectance is a flat surface's at normal incidence, and the colour is that of its mirror reflection in daylight. They and ε are means over polarisations. The film is free-standing and has that mean ε, and the sunlight is AM1.5G. The sphere is far smaller than the wavelength, and a value for a range is a mean over photon energy. The dip is the lowest clear local minimum from 390 to 750 nm, and its place is only rough.", "r²SCAN puts the filled d bands of Cu too high, so any transitions from them begin too low, in a true metal by some tenths of an eV.", "The lowest plasmon is taken as the first energy at which ε₁ rises through zero with an ε₂ under 2, or under 5 if that zero is sharp. The strongest peak of energy loss can lie far higher. Over 8 eV ε₁ often grazes zero, so the plasmon can be many eV wide, and another zero could have counted. Its energy hasn't been tested against measurement."], "caution": "The crystal's structure or ground state is in some doubt; see the notes after the results.", "values": {"unscreened_plasma_energy_of_free_electrons_eV": 3.64, "least_unscreened_plasma_energy_over_polarisations_eV": 3.23, "polarisation_of_plasmon_and_onset": "along a", "lowest_plasmon_eV": 17.12, "interband_onset_eV": null, "reflectance_percent": {"450 nm": 58, "550 nm": 62, "633 nm": 61, "650 nm": 60}, "permittivity_at_633_nm": {"ε1": -0.73, "ε2": 31}, "dip_in_reflectance": {"wavelength_nm": 720, "reflectance_percent": 59}, "interband_ε2": {"0.5 eV": 49, "0.75 eV": 38, "1 eV": 45, "1.25 eV": 43, "1.5 eV": 34, "2 eV": 30, "3 eV": 15, "5 eV": 7.7}, "plasmonic_quality_−ε1/ε2_at_633_nm": 0.02, "colour_CIELAB": {"L*": 83, "a*": -3, "b*": 3, "C*": 4}, "sunlight_absorbed_by_an_opaque_piece_percent": 39, "daylight_through_a_10_nm_film_percent": 15, "width_of_hyperbolic_range_eV": 0.0, "absorption_of_a_small_sphere_in_water_um2_per_um3": {"400 to 700 nm": 13, "700 to 1350 nm": 3.7}, "mean_interband_ε2_from_800_to_2500_nm": 41}, "structure": {"origin_choice": 2, "cell": {"a": 4.236, "b": 5.218, "c": 4.642}, "sites": [["Cu", "2a", 0.25, 0.25, 0.1648], ["Cu", "4e", 0.25, 0.0021, 0.6517], ["As", "2b", 0.25, 0.75, 0.1736]], "relaxed_in": "r²SCAN", "starting_structure": "a calculated one from the Alexandria database"}, "ground_state": {"method": "r²SCAN", "program": "dft", "energy_above_hull_meV_per_atom": 61, "magnetic_order": "none"}, "notes_on_the_results": {"notes": ["The free electrons' plasma energy is 3.64 eV (4.0 along a, 3.7 along b and 3.2 along c). The plasmon is given for light polarised along a, where the crystal conducts best. That polarisation's ε₁ first rises through zero at 0.73 eV, but with an ε₂ of 42 that is too damped to count as a plasmon. The lowest zero that is sharp, or has little loss, is the plasmon at 17.12 eV.", "Up to 8 eV, the mean ε₂ of the transitions between bands has a local peak of 48 at 1.1 eV. For light polarised along a, the ε₂ of the transitions between bands is already over 1 at 0.3 eV, the lowest energy that is looked at, so no onset is given. A clear window, in which it stays under 1 just above the plasmon, is looked for only where the plasmon lies under 5 eV.", "At 633 nm, by axis, ε is −4.3 + 31i along a, 5.7 + 27i along b and −3.7 + 34i along c. Depending on the polarisation, it reflects 63% along a, 56% along b and 64% along c, a contrast of 8 points.", "The absorption of a small sphere of it in water has no strong, clear peak between 0.5 and 5 eV, but rises to 65 μm² per μm³ by 5 eV. The sphere's plasmon needs ε₁ near −3.5 and a small ε₂.", "From 1.36 eV to 2.29 eV, ε₁ is negative for one polarisation and positive for another, and that is the widest of several such stretches. But to count as hyperbolic it has to be larger in size than ε₂ in both, and no such range is 0.05 eV wide. Within that stretch it comes nearest at 2.04 eV, where ε is −4.8 + 29i along a, 4.9 + 27i along b and −5.5 + 31i along c.", "The remaining notes are on the crystal's structure and ground state.", "Another structure of this formula, a measured one (COD 9008266) in space group I-43d, lies 54 meV per atom below the crystal."]}, "run_times": {"this_property": ["r²SCAN single point with independent-particle optics (8 atoms, 560 k-points, 280-point k-mesh for the optics, 106 bands, k·p interpolation between the k-points): 2.3 min on 4 vCPUs (Intel Xeon)."]}}